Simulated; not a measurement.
{"formula": "Zr3Ru3Ge2Si", "space_group": "P-62m", "property": "electric field gradients and quadrupole couplings", "method": {"name": "r²SCAN", "program": "dft", "known_error": "In our tests on 74 crystals, 83 quadrupole couplings of various elements lay typically 10% from the measured ones, and within 25% four times in five, though small ones can be far off."}, "notes": ["The gradients are for atoms at rest. Vzz is the tensor's principal value of largest size. A coupling is the size of eQVzz/h, for the isotope's tabulated quadrupole moment Q (Stone, IAEA, INDC(NDS)-0833, 2021)."], "caution": "Some of these results are doubtful; see the notes after them.", "structure": {"cell": {"a": 6.771, "c": 3.684}, "sites": [["Zr", "3f", 0.4094, 0, 0], ["Ru", "3g", 0.7601, 0, 0.5], ["Ge", "2d", "1/3", "2/3", 0.5], ["Si", "1a", 0, 0, 0]], "relaxed_in": "r²SCAN", "starting_structure": "a guess, made by putting other elements into another crystal's structure, and relaxing or resizing it with learned potentials"}, "values": {"sites": {"Zr": {"Vzz_1e21_V_per_m2": -2.38, "asymmetry": 0.15, "isotope": "91Zr", "quadrupole_coupling_size_MHz": 10.1, "highest_NQR_line_MHz": 3.02}, "Ru": {"Vzz_1e21_V_per_m2": 2.01, "asymmetry": 0.51, "isotope": "101Ru", "quadrupole_coupling_size_MHz": 22.3, "highest_NQR_line_MHz": 6.4}, "Ge": {"Vzz_1e21_V_per_m2": -1.83, "asymmetry": 0.0, "Vzz_axis": "along c", "isotope": "73Ge", "quadrupole_coupling_size_MHz": 8.66, "highest_NQR_line_MHz": 1.44}, "Si": {"Vzz_1e21_V_per_m2": -1.58, "asymmetry": 0.0}}}, "ground_state": {"method": "r²SCAN", "program": "dft", "energy_above_hull_meV_per_atom": 0, "magnetic_order": "none"}, "notes_on_the_results": {"notes": ["At Ge, a coarser mesh of k-points changes the gradient by 5%.", "By Löwdin's projections, Ge's p orbital along the axis of Vzz holds 1.07 electrons, and the two across it 1.08 each on average. These counts move charge from anions to cations, so they compare only between sites with like neighbours, and to about 0.03 electron. In our tests an imbalance of under 0.2 electron followed the gradient poorly.", "At Zr, Ru and Si, a coarser mesh of k-points may change the gradient by up to a quarter, or by 0.04 × 10²¹ V/m² where it is small."]}, "run_times": {"this_property": ["r²SCAN single point with electric field gradients (9 atoms, 3,168 k-points): 16 s on 16 vCPUs (AMD EPYC).", "r²SCAN single point with electric field gradients (9 atoms, 1,700 k-points): 36 s on 4 vCPUs (AMD EPYC).", "r²SCAN single point (9 atoms, 896 k-points): 26 s on 4 vCPUs (AMD EPYC).", "Together these used 8.4 vCPU-minutes."]}}